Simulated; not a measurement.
{"formula": "Cu3Si", "space_group": "P6_3/mmc", "property": "orbital make-up of the electronic states", "method": {"name": "r²SCAN, with Löwdin's projections of the states", "program": "our DFT code", "known_error": "In our tests on 61 crystals, our DFT code and VASP agreed within 0.05 eV on a centre and 1 point on a share nine times in ten, but another choice of orbitals often changes a share by 10 to 60% of itself, and typically moves a centre by 0.1 eV, or by 0.3 for an early metal's d and 0.7 for a metal's p."}, "notes": ["Our DFT code projects the states on free atoms' orbitals, made orthogonal by Löwdin's method, and our own script averages over energy, so counts and shares are approximate.", "A shell's centre is the mean energy of the middle 80% of its filled states, over all its element's atoms, and its marks are the means around their 10% and 90% points. Its count includes its share of the bonds, so a formally empty shell has one too.", "Energies are from the Fermi level, and states are counted down to −12 eV, or −17 for Si 3p. A shell may have gaps between its marks, so its centre is a mean and needn't be a level. Weight in a distant band can pull a mark far out, and the centre too.", "Densities of states are of both spins, and are converged to about 5%, except beside narrow peaks and in dips. Those at the Fermi level are averaged over about 0.1 eV, so beside a steep edge they take in its tail.", "The rest of the states lies in shells that aren't named, such as most elements' outer s, or in no orbital, as between the atoms. Most metals' empty p shells aren't projected on, so their neighbours' counts and shares take in part of that weight."], "caution": "The crystal's structure or ground state is in some doubt; see the notes after the results.", "structure": {"cell": {"a": 5.119, "c": 4.103}, "sites": [["Cu", "6h", 0.8323, 0.6646, 0.25], ["Si", "2c", "1/3", "2/3", 0.25]], "relaxed_in": "r²SCAN", "starting_structure": "a calculated one from the Materials Project"}, "values": {"filled_shells": {"Cu 3d": {"electrons_per_atom": 9.7, "centre_eV": -3.68, "lower_mark_eV": -5.3, "upper_mark_eV": -2.4}, "Si 3p": {"electrons_per_atom": 3.5, "centre_eV": -4.51, "lower_mark_eV": -7.8, "upper_mark_eV": -0.7}}, "states_at_the_fermi_level_per_eV_per_atom": 0.25, "mean_states_per_eV_per_atom_in_ranges_from_the_fermi_level": {"−1.5 to 0 eV": 0.35, "−0.3 to 0 eV": 0.28, "0 to 0.3 eV": 0.25, "0 to 1.5 eV": 0.19}, "shares_at_the_fermi_level_percent": {"Si 3p": 42, "Cu 3d": 29, "the rest": 30}, "states_at_the_fermi_level_per_eV_per_atom_of_its_element": {"Cu 3d": 0.096, "Si 3p": 0.42}}, "ground_state": {"method": "r²SCAN", "program": "our DFT code", "energy_above_hull_meV_per_atom": 24, "magnetic_order": "none"}, "notes_on_the_results": {"notes": ["Within 1.5 eV of the Fermi level the density of states, per eV and atom and averaged over about 0.1 eV, is highest (0.49) at the lower end of that range. Within 1.5 eV of the Fermi level it is lowest (0.15) at +1.05 eV.", "The remaining notes are on the crystal's structure and ground state.", "Another structure of this formula, one built by analogy in space group Pmmn, lies 11 meV per atom below the crystal."]}, "run_times": {"this_property": ["Our DFT code, r²SCAN single point with density of states (8 atoms, 576 k-points, 3,600-point k-mesh for the density of states): 25 s on 4 vCPUs (AMD EPYC)."]}}